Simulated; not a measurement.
{"formula": "Ti4AuSiN2", "space_group": "P-6m2", "property": "electric field gradients and quadrupole couplings", "method": {"name": "r²SCAN", "program": "dft", "known_error": "These runs use's own PAW data, which differ from the ground state's."}, "notes": ["The gradients are for atoms at rest. Vzz is the tensor's principal value of largest size. A coupling is the size of eQVzz/h, for the isotope's tabulated quadrupole moment Q (Stone, IAEA, INDC(NDS)-0833, 2021). A site's number counts its element's sites in the structure's order.", "Spin–orbit coupling is left out, which can move the gradients at and beside Au. In our tests it moved some heavy elements' by next to nothing, and Bi's in Bi₂Se₃ by over half."], "caution": "Some of these results are doubtful; see the notes after them.", "values": {"sites": {"Ti1": {"Vzz_1e21_V_per_m2": 0.3, "asymmetry": 0.0, "isotope": "49Ti", "quadrupole_coupling_size_MHz": 1.8, "highest_NQR_line_MHz": 0.386}, "Ti2": {"Vzz_1e21_V_per_m2": 1.74, "asymmetry": 0.0, "isotope": "49Ti", "quadrupole_coupling_size_MHz": 10.4, "highest_NQR_line_MHz": 2.23}, "Au": {"Vzz_1e21_V_per_m2": -31.3, "asymmetry": 0.0, "Vzz_axis": "along c", "isotope": "197Au", "quadrupole_coupling_size_MHz": 414, "highest_NQR_line_MHz": 207}, "Si": {"Vzz_1e21_V_per_m2": -8.17, "asymmetry": 0.0}, "N": {"Vzz_1e21_V_per_m2": -0.1, "asymmetry": 0.0, "isotope": "14N", "quadrupole_coupling_size_MHz": 0.051, "highest_NQR_line_MHz": 0.038}}}, "structure": {"cell": {"a": 3.006, "c": 13.088}, "sites": [["Ti", "2g", 0, 0, 0.3473], ["Ti", "2h", "1/3", "2/3", 0.1711], ["Au", "1a", 0, 0, 0], ["Si", "1d", "1/3", "2/3", 0.5], ["N", "2i", "2/3", "1/3", 0.2564]], "relaxed_in": "r²SCAN", "starting_structure": "a calculated one from the Open Quantum Materials Database"}, "ground_state": {"method": "r²SCAN", "program": "dft", "energy_above_hull_meV_per_atom": 67, "magnetic_order": "none"}, "notes_on_the_results": {"notes": ["By Löwdin's projections in the DFT code, Au's d orbitals hold 9.59 electrons, and dxy + dx²−y² − (dxz + dyz)/2 − dz² is +0.08, with z along the axis of Vzz. These counts move charge from anions to cations, so they compare only between sites with like neighbours, and to about 0.03 electron. A positive imbalance makes Vzz more positive, but uneven p orbitals, which aren't counted, often outweigh it.", "The gradient at Au is less sure than the known error says. Those of linear gold(I) were 11 to 38% too small, and those of square-planar gold(III) up to 1.9 mm/s off, most of all where the measured one is near zero.", "At Ti1, Ti2, Si and N, a coarser mesh of k-points may change the gradient by up to a quarter, or by 0.04 × 10²¹ V/m² where it is small."]}, "run_times": {"this_property": ["r²SCAN single point with electric field gradients (8 atoms, 5,103 k-points): 1.8 min on 4 vCPUs (Intel Xeon).", "r²SCAN single point with electric field gradients on a coarser k-mesh as a check (8 atoms, 2,205 k-points): 33 s on 4 vCPUs (Intel Xeon).", "r²SCAN single point (8 atoms, 1,024 k-points): 19 s on 4 vCPUs (AMD EPYC).", "Together these used 10 vCPU-minutes."]}}